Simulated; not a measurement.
{"formula": "AgBr", "space_group": "Fm-3m", "property": "the cohesive energy, and the share of it that comes from correlation", "method": {"name": "AFQMC on cohesion, starting from the crystal as relaxed in r²SCAN", "program": "Our DFT code; VASP 6.6.1", "as_run": ["Our DFT code calculated the energy by auxiliary-field quantum Monte Carlo (AFQMC) for the structure that r²SCAN relaxed, in a supercell of 8 atoms at one k-point, with a basis made from PBEsol's orbitals. VASP carried it to the infinite crystal by the random-phase approximation (RPA) on Hartree–Fock orbitals."], "by_quantity": ["cohesive energy: AFQMC"], "in_general": "Auxiliary-field quantum Monte Carlo (AFQMC), without a constraint, in a supercell of up to 168 electrons, carried to the infinite crystal by Hartree–Fock and the random-phase approximation (RPA). It leaves out vibrations and spin–orbit coupling. Our DFT code does the random walk, with harder atomic datasets than a ground state's, at their own cutoff. VASP gives Hartree–Fock and the RPA. Our own scripts choose the supercells, extrapolate in the basis and the k-mesh, and add the parts.", "caveats": ["The error is judged from tests against measurements, the walk's noise and the supercell's shape."]}, "notes": ["Our DFT code calculated the energy by auxiliary-field quantum Monte Carlo (AFQMC) for the structure that r²SCAN relaxed, in a supercell of 8 atoms at one k-point, with a basis made from PBEsol's orbitals. VASP carried it to the infinite crystal by the random-phase approximation (RPA) on Hartree–Fock orbitals.", "All of these leave out spin–orbit coupling, which lowers a free atom of Br. That would make a measured cohesive energy lower by up to 0.07 eV per atom, which the error doesn't include.", "The error is judged from tests against measurements, the walk's noise and the supercell's shape. Much of it cancels between two forms of one formula, whose corrections have differed by about 0.02 eV per atom in our runs. The walk had 234 orbitals, and was carried to a complete basis by walking with more for each electron in a cell of 2 atoms."], "caution": "Some of these results are doubtful; see the notes after them.", "values": {"cohesive_energy_by_AFQMC_in_eV_per_atom": 2.65, "correction_by_AFQMC_to_the_cohesive_energy_in_eV_per_atom": 0.09, "share_of_the_cohesive_energy_that_comes_from_correlation_in_%": 42}, "structure": {"cell": {"a": 5.785}, "sites": [["Ag", "4a", 0, 0, 0], ["Br", "4b", 0.5, 0.5, 0.5]], "relaxed_in": "r²SCAN", "starting_structure": "a measured one from the Crystallography Open Database"}, "notes_on_the_results": {"notes": ["Cohesive energy by AFQMC: 2.65 ± 0.06 eV per atom, from free atoms that are calculated in the same way, without zero-point motion.", "r²SCAN itself gives 2.56 eV per atom, so the correction by AFQMC is 0.09 ± 0.06.", "That correction is under twice its error, so it doesn't quite settle whether the two methods disagree.", "On the same structure, Hartree–Fock gives 1.54 eV per atom, and with the RPA's correlation on its orbitals it gives 2.32. The walk adds 0.33 to that, since the RPA overstates the free atoms' correlation more than the crystal's. So correlation gives 42 ± 1% of the cohesive energy."], "on_the_method": {"uncertainty_of_the_calculation": {"cohesive energy": "0.06 eV per atom"}}}, "run_times": {"this_calculation": ["Our DFT code, PBEsol ground state (2 atoms, 80 k-points): 1 s on 4 vCPUs (Intel Xeon).", "Our DFT code, free-projection AFQMC energy with its PBEsol orbitals (8 atoms, 1 k-point, 72 correlated electrons, 234 orbitals, statistical error of 0.7 meV per atom): 8.4 min on 32 vCPUs (Intel Xeon).", "Our DFT code, free-projection AFQMC energy with its PBEsol orbitals, 3 runs (2 atoms, 1 k-point, 18 correlated electrons): from 75 s (59 orbitals, statistical error of 1.4 meV per atom) to 3.4 min (207 orbitals, statistical error of 1.4 meV per atom) on 16 vCPUs (Intel Xeon), summing to 6.3 min."]}}